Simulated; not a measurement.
{"formula": "Zn8TeSe7", "space_group": "F-43m", "property": "point defect", "of": {"defect": "F on Se's site", "site": ["Se", "24g", 0.5005, 0.25, 0.25]}, "method": {"name": "HSE06 supercell at one k-point, with the atoms relaxed from where r²SCAN left them after a search in PBEsol, and corrected for its size, with r²SCAN's changes of energy in a larger supercell of 128 atoms", "program": "VASP 6.6.1, with our DFT code for the band gap and the permittivities, and pydefect 0.10.1 for the correction", "known_error": "Twenty donors' levels were 0.13 eV from measured ones on average, but the eight deeper than 0.1 eV were 0.3 off and the worst 1.2; those tests had no larger supercell and no relaxation in the hybrid."}, "notes": ["Only the nearest neighbours are listed, so longer bonds may be left out. An element's sites are numbered in the order in which the structure lists them.", "The remaining notes are on the crystal's structure and ground state.", "The gap in r²SCAN is typically 20 to 30% too narrow, by our tests.", "With spin–orbit coupling a gap in r²SCAN is usually too narrow, so it needn't be nearer the real one than the gap without."], "structure": {"cell": {"a": 11.449}, "sites": [["Zn", "16e", 0.1299, 0.1299, 0.1299], ["Zn", "16e", 0.6247, 0.6247, 0.6247], ["Te", "4a", 0, 0, 0], ["Se", "4b", 0.5, 0.5, 0.5], ["Se", "24g", 0.5005, 0.25, 0.25]], "relaxed_in": "r²SCAN", "starting_structure": "an ordered model of a disordered alloy, made by putting other elements into a structure from the Materials Project or the Crystallography Open Database and relaxing it with the learned potential PET-OMat"}, "values": {"host_band_gap_eV": 2.12, "stable_charges": [1, -1], "transition_levels": [{"charges": "+1/-1", "above_valence_band_eV": 1.8, "below_conduction_band_eV": 0.33}]}, "ground_state": {"method": "r²SCAN", "program": "our DFT code", "energy_above_hull_meV_per_atom": 13, "magnetic_order": "none"}, "notes_on_the_results": {"notes": ["Charges from +1 to −1 were calculated, in a supercell of 64 atoms whose images lie 11.4 Å apart. There, at one mean-value k-point, away from Γ, VASP relaxed 18 defect structures with PBEsol, and then, with r²SCAN, the best at each charge that the defect held. A relaxation stops, often at its first step in the second functional, once it is predicted to gain under 4 meV more in the first or 8 meV in the second, and that gain is counted. One that runs out of steps may have up to 50 meV left. The size correction (after Kumagai and Oba) uses a static permittivity of 9.7. Each of two sites of Se had its own search through the charges. The numbers here are for the site Se2, on which the defect costs least in r²SCAN, to within 0.05 eV, at a charge of −1.", "VASP then relaxed the perfect cell and three of the defect's structures in HSE06, on the same lattice. The perfect cell's atoms hardly moved. The valence-band top is the perfect cell's highest level, moved by r²SCAN's step from its k-point to the true top, and the gap of 2.1 eV is HSE06's by our DFT code. These values leave out spin–orbit coupling, which narrows the ground state's gap by 0.16 eV.", "With r²SCAN, VASP also relaxed the states that are stable or nearly so in a larger supercell, of 128 atoms whose images lie 16.2 Å apart, and corrected them likewise. That changed their energies by −0.02 eV at +1, −0.07 eV at 0 and −0.09 eV at −1. HSE06 wasn't run in that cell, and its energies at those charges are given the same changes.", "As the Fermi level rises through the gap, the defect's charge goes from +1 to −1. (+1/−1) lies 1.80 eV above the valence-band top and 0.33 eV below the conduction-band bottom. It takes more than one electron at once (negative U), and there the charge 0 lies 0.31 eV higher by a hydrogen-like estimate.", "Counting from the valence-band top, the study from r²SCAN's energies, in the same gap, has (+1/−1) at 1.67 eV.", "At a charge of +1, it has 2 Zn at 1.99 Å, where Se had 4 Zn at 2.45 to 2.48 Å, and lies 0.8 Å off the site. At a charge of −1, it has 2 Zn at 2.01 Å, where Se had 4 Zn at 2.45 to 2.48 Å, and lies 1.2 Å off the site, and 2 Zn atoms have moved 0.7 Å towards the defect's site.", "The defect's own relaxation in HSE06 gained 0.00 eV at +1, 0.00 eV at 0 and 0.01 eV at −1.", "The levels on the other site are only for information, and are from r²SCAN's energies in the first supercell, counted from HSE06's valence-band top. On Se1 it costs 0.29 eV more in mid-gap, and has (+1/−1) at 1.72 eV."]}, "run_times": {"this_property": ["Our DFT code, r²SCAN single point (16 atoms, 3×3×3 k-mesh): 9 s on 4 vCPUs (Intel Xeon 6975P-C).", "Our DFT code, HSE06 single point with band energies (16 atoms, 3×3×3 k-mesh, bands at 1 k-point): 46 s on 16 vCPUs (AMD EPYC).", "Our DFT code, r²SCAN single point with band energies (16 atoms, 4×4×4 k-mesh, bands at 4 k-points): 11 s on 4 vCPUs (AMD EPYC).", "Our DFT code, r²SCAN DFPT Γ-point phonons, permittivity and Born charges with their ground state (16 atoms, 4×4×4 k-mesh, 4×4×4 k-mesh for the density and further k-points of its own for the field's response): 81 s on 16 vCPUs (AMD EPYC).", "pydefect, finite-size charge corrections, 20 runs: 2 to 3 s each on 4 vCPUs (AMD EPYC), summing to 43 s.", "Its runs, timed or not, include those on the perfect crystal, and the semilocal search for the defect's structures."]}}